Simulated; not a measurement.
{"formula": "Au6AlGe", "space_group": "I4/mmm", "property": "plasma frequency and Fermi velocity", "method": {"name": "r²SCAN", "program": "The DFT code and BoltzTraP2 26.3.1", "known_error": "In our tests on 28 metals, its plasma frequencies missed the measured ones by 13% in the median and were mostly too high, most of all in the magnets Fe and FeSn, at 1.7 and 2.6 times the measured."}, "notes": ["BoltzTraP2 interpolated the bands from 330 irreducible k-points. The sums over the Fermi surface are at 300 K, without spin–orbit coupling. The plasma frequency is Drude's, unscreened. All electrons are taken to have one mean free path λ, which isn't calculated. Correlations that make electrons heavier are left out."], "structure": {"cell": {"a": 5.014, "c": 11.169}, "sites": [["Au", "4e", 0, 0, 0.2411], ["Au", "8g", 0, 0.5, 0.1225], ["Al", "2a", 0, 0, 0], ["Ge", "2b", 0, 0, 0.5]], "relaxed_in": "r²SCAN", "starting_structure": "a calculated one from the Alexandria database"}, "values": {"plasma_frequency_eV": 6.35, "rms_fermi_velocity_1e5_m_per_s": 9.68, "resistivity_times_mean_free_path_1e-16_ohm_m2": 12.4, "lowest_plasma_frequency_eV": 5.67, "highest_plasma_frequency_eV": 6.67, "resistivity_times_mean_free_path_along_best_axis_1e-16_ohm_m2": 11.6, "resistivity_times_mean_free_path_along_worst_axis_1e-16_ohm_m2": 14.3}, "ground_state": {"method": "r²SCAN", "program": "dft", "energy_above_hull_meV_per_atom": 92, "magnetic_order": "none"}, "notes_on_the_results": {"notes": ["The plasma frequency is 6.67 eV in the ab plane and 5.67 along c, with a root mean square of 6.35. On their own k-mesh, these sums have 0.29 states per eV and atom at the Fermi level.", "The resistivity times λ is 11.6 × 10⁻¹⁶ Ω m² in the ab plane and 14.3 along c, with a harmonic mean of 12.4."]}, "run_times": {"this_property": ["r²SCAN single point with band energies, 2 runs (8 atoms, 400 k-points): 12 s (bands at 66 k-points) and 16 s (bands at 153 k-points) on 4 vCPUs (AMD EPYC).", "r²SCAN single point with band energies, 3 runs (8 atoms, 400 k-points): from 10 s to 16 s (both of those: bands at 320 k-points) on 16 vCPUs (AMD EPYC), summing to 37 s.", "BoltzTraP2, band interpolation and Boltzmann transport, 3 runs (8 atoms, 4 bands): from 8 s (330 irreducible k-points) to 12 s (153 irreducible k-points) on 4 vCPUs (AMD EPYC), summing to 32 s.", "Together these used 14 vCPU-minutes."]}}